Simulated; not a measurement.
{"formula": "BiInTeS2", "space_group": "P2_1/m", "property": "point defect", "of": {"defect": "Pb on Bi's site"}, "method": {"name": "r²SCAN+rVV10 supercell at one k-point, searched from several starting structures in PBEsol, corrected for its size, and set against HSE06's band edges", "program": "VASP 6.6.1, with our DFT code for the band edges and the permittivity, and pydefect 0.10.1 for the correction", "known_error": "Twenty-four acceptors' levels were 0.26 eV from measured ones on average, and mostly too deep; formation energies were 0.5 eV off for Schottky and Frenkel pairs, nearly all in halides, and a like calculation of neutral oxygen vacancies was 0.8 eV off."}, "notes": ["Charges from +3 to −1 were calculated, in a supercell of 50 atoms whose images lie 11.0 Å apart. There, at one mean-value k-point, away from Γ, VASP relaxed 15 defect structures with PBEsol, and then, with r²SCAN+rVV10, the best at each charge that the defect held. A relaxation stops, often at its first step in the second functional, once it is predicted to gain under 4 meV more in the first or 8 meV in the second, and that gain is counted. One that runs out of steps may have up to 50 meV left. The size correction (after Kumagai and Oba) uses a static permittivity of 20 to 109 by axis.", "This Pb has no valence electron left to give once the defect's charge is +1, so at +3 the further holes are on the host's atoms. Only the nearest neighbours are listed, so longer bonds may be left out.", "The remaining notes are on the crystal's structure and ground state.", "With spin–orbit coupling a gap in r²SCAN+rVV10 is usually too narrow, so it needn't be nearer the real one than the gap without."], "caution": "Some of these results are doubtful; see the notes after them.", "values": {"host_band_gap_eV": 1.61, "stable_charges": [3, -1], "transition_levels": [{"charges": "+3/-1", "above_valence_band_eV": 0.56, "below_conduction_band_eV": 1.05}], "formation_energy_with_fermi_level_at_valence_band_top_eV": {"+3": -1.2, "+2": -0.32, "+1": 0.09, "0": 0.69, "-1": 1.03}, "formation_energy_with_fermi_level_in_mid_gap_eV": 0.22, "growth_for_these_energies": {"favours_the_defect": "most", "chemical_potentials_from_elements_at_0_K_eV": {"Pb": -1.17, "Bi": -0.67}, "in_equilibrium_with": ["the phases into which the crystal would decompose, in its place", "elemental Te", "solid In₂S₃ from the Materials Project", "solid Bi₂Te₂S from the Materials Project", "solid Bi₂Te₃ from the Materials Project", "solid PbIn₂S₄ from the Materials Project"]}, "capture_of_a_carrier": {"charge_before": 0, "captures": "electron", "zero_phonon_line_eV": 1.27, "relaxation_energy_eV": 0.16, "mean_phonon_energy_meV": null, "huang_rhys_factor": null, "classical_barrier_to_nonradiative_capture_eV": null, "emission_peak_if_radiative_eV": 1.12, "emission_width_at_300_K_eV": 0.21}}, "structure": {"cell": {"a": 6.748, "b": 5.321, "c": 7.947, "beta": 96.66}, "sites": [["Bi", "2e", 0.2416, 0.25, 0.4084], ["In", "2e", 0.1172, 0.25, 0.8619], ["Te", "2e", 0.4946, 0.25, 0.7628], ["S", "2e", 0.9015, 0.25, 0.5711], ["S", "2e", 0.9453, 0.25, 0.1215]], "relaxed_in": "r²SCAN+rVV10", "starting_structure": "a calculated one from the Alexandria database"}, "ground_state": {"method": "r²SCAN+rVV10", "program": "our DFT code", "energy_above_hull_meV_per_atom": 110, "magnetic_order": "none"}, "notes_on_the_results": {"notes": ["Aligned by the mean electrostatic potential, HSE06's valence-band top lies 0.21 eV below r²SCAN+rVV10's, and its conduction-band bottom 0.12 eV above r²SCAN+rVV10's, whose gap is 1.27 eV with the supercell's settings. These values leave out spin–orbit coupling, which narrows the ground state's gap by 0.12 eV. Unless it is said below, a deep level stays put while those edges move, so its depth changes by that edge's shift.", "The level (+3/−1) takes more than one electron at once (negative U), and there the charge +2 lies 0.32 eV higher, +1 lies 0.17 eV higher and 0 lies 0.22 eV higher.", "At a charge of −1, it has 4 S at 2.95 Å and 3 Te at 3.25 to 3.49 Å, where Bi had 4 S at 2.76 to 2.85 Å and 3 Te at 3.12 to 3.56 Å. At a charge of +3, it has 3 S at 2.77 to 3.10 Å and 3 Te at 3.17 to 3.62 Å, where Bi had 4 S at 2.76 to 2.85 Å and 3 Te at 3.12 to 3.56 Å (of which 1 S is now 3.69 Å away), and lies 1.0 Å off the site, and 2 Te atoms have moved 0.9 Å away from the defect's site, and two S have formed a bond of 2.09 Å.", "At a charge of +1 it or the atoms near it can rearrange, but the best such structure that was found misses being stable by 0.17 eV where it comes nearest: it has 4 S at 2.94 to 3.21 Å and 3 Te at 3.23 to 3.38 Å, where Bi had 4 S at 2.76 to 2.85 Å and 3 Te at 3.12 to 3.56 Å, and lies 0.6 Å off the site, and two S have formed a bond of 2.09 Å.", "These energies put the crystal 110 meV per atom above its competing phases of other formulas, so it is taken as level with them, which narrows the chemical potentials' range or fixes them.", "At a charge of 0 the defect can capture an electron from the conduction-band bottom, which frees 1.27 eV. The atoms then move, by 2.7 amu^½ Å in mass-weighted distance, and give 0.16 eV to phonons, so the emission peaks at 1.12 eV. Of that relaxation, 0.10 eV is the correction for the cell's size, mostly for the ions' polarisation beyond it. The motion and its forces are only those within the cell. They relax too little within the cell for the phonons' energy to be told from noise, but by a classical estimate the band is 0.21 eV wide at half its height at 300 K. As it came, that energy is 22 meV, for a Huang–Rhys factor of 7.1, which is only for information. The two states' parabolas cross 2.0 eV up, which is the classical barrier to capture without light. Any error in HSE06's gap passes into these energies. This capture is at the level (0/−1), 0.34 eV above the valence-band top and 1.27 eV below the conduction-band bottom. That isn't among the levels above, since the state at a charge of 0 misses being stable by 0.22 eV where it comes nearest. In that state, with one unpaired electron and 31% of the atoms' spin on one Te, it has 4 S at 2.84 to 2.99 Å and 3 Te at 3.26 to 3.42 Å, where Bi had 4 S at 2.76 to 2.85 Å and 3 Te at 3.12 to 3.56 Å, and lies 0.3 Å off the site. With so little relaxation the barrier can't be told from noise either. In our tests in GaN, this method's emission peaks were 0.15 to 0.9 eV too low.", "At a charge of +3 at least one starting structure didn't settle, or rearranged the whole cell, and is left out. Spin–orbit coupling is left out, and could move a level in the 6p shell of Pb by half an eV or more, though hardly one in its 6s shell.", "With the Fermi level less than 0.40 eV above the valence-band top, or less than 0.58 eV below the conduction-band bottom, its energy is below zero, so it would form until it had pushed the Fermi level back. No growth is in equilibrium with so unstable a crystal. Its own atoms' chemical potentials are on average 0.11 eV higher than those that are used, and one element's may be many times that, which would shift the formation energies, but not the levels.", "The remaining notes are on the crystal's structure and ground state.", "Spin–orbit coupling narrows the gap in r²SCAN+rVV10 little, if at all. In our tests on such compounds of Pb, Bi or Po, that gap was typically 20 to 30% narrower than HSE06's, which may itself be too wide."]}, "run_times": {"this_property": ["Our DFT code, r²SCAN single point, 2 runs (10 atoms): 6 s (36 k-points) and 17 s (150 k-points) on 4 vCPUs (AMD EPYC).", "Our DFT code, r²SCAN single point with band energies (10 atoms, 36 k-points, bands at 97 k-points): 9 s on 16 vCPUs (AMD EPYC).", "Our DFT code, r²SCAN single point with band energies, 4 runs (10 atoms): from 9 s (36 k-points, bands at 10 k-points) to 22 s (36 k-points, bands at 67 k-points) on 4 vCPUs, summing to 55 s.", "Our DFT code, HSE06 single point with band energies (10 atoms, 75 k-points, bands at 9 k-points): 6.4 min on 16 vCPUs (AMD EPYC).", "Our DFT code, r²SCAN DFPT Γ-point phonons, permittivity and Born charges with their ground state (10 atoms, 60 k-points, 280-point k-mesh for the density and further k-points of its own for the field's response): 98 s on 16 vCPUs (AMD EPYC).", "Our DFT code, r²SCAN DFPT Γ-point phonons with their ground state (10 atoms, 210 k-points): 56 s on 16 vCPUs (AMD EPYC).", "pydefect, finite-size charge corrections, 24 runs: 2 to 4 s each on 4 vCPUs (AMD EPYC), summing to 67 s.", "Its runs, timed or not, include those on the perfect crystal, and any on an element, but not those behind its hull of competing phases."]}}